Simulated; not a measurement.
{"formula": "FeSb2O3Br2", "space_group": "P-1", "property": "relaxed structure and formation energy", "method": {"name": "r²SCAN+U+rVV10 (U = 2.5 eV on Fe)", "program": "our DFT code", "known_error": "On oxides and halides with a U in our tests, it missed measured formation enthalpies by 0.03 eV per atom and volumes by 2% on average. Its competing phases and elements may have used any of our builds. Put on one zero, their energies agreed within 0.13 meV per atom in nine of ten, but about one magnetic run in fifty ended in another state."}, "notes": ["The values with spin–orbit coupling rest on a further run, with no atom moved and the spins started along c. All the others leave it out. In our tests on six compounds, our DFT code and VASP differed by 0.01 eV per atom on average in the coupling's effect on the formation energy.", "The hull is built from a list of measured and predicted phases of these elements, in the same method. Most of those were relaxed by a learned potential and then loosely by DFT, which in a few left the potential's cell as it was.", "The energies of the metals with a U, and of O₂, F₂ and Cl₂, each have a shift that is fitted to measured formation enthalpies.", "A label such as Sb1 counts that element's sites, in the structure's order.", "Our list of phases has no other structure of this formula, so none was compared.", "Its gap is called direct or indirect in the zone of the magnetic cell, which is twice as large as the crystal's primitive cell and folds its bands.", "In our tests on oxides, the gap in r²SCAN with a U missed measured ones by 0.5 eV on average, and was about as often too wide as too narrow.", "r²SCAN+U+rVV10 can choose the wrong magnetic order, or give one to a crystal that really has none."], "caution": "Some of these results are doubtful; see the notes after them.", "structure": {"cell": {"a": 5.359, "b": 8.002, "c": 7.822, "alpha": 89.14, "beta": 80.83, "gamma": 83.06}, "sites": [["Fe", "2i", 0.0198, 0.2873, 0.4789], ["Sb", "2i", 0.4016, 0.9761, 0.7002], ["Sb", "2i", 0.4321, 0.5284, 0.7094], ["O", "2i", 0.2721, 0.4644, 0.489], ["O", "2i", 0.2786, 0.7593, 0.6401], ["O", "2i", 0.2883, 0.0821, 0.4829], ["Br", "2i", 0.1545, 0.7784, 0.2046], ["Br", "2i", 0.2507, 0.292, 0.1282]], "relaxed_in": "r²SCAN+U+rVV10 (U = 2.5 eV on Fe)", "before_relaxation": {"source": "a guess, made by putting other elements into another crystal's structure, and relaxing or resizing it with learned potentials", "space_group": "P-1", "cell": {"a": 5.269, "b": 8.077, "c": 8.475, "alpha": 86.91, "beta": 82.22, "gamma": 82.96}, "sites": [["Fe", "2i", 0.0206, 0.2915, 0.4811], ["Sb", "2i", 0.4029, 0.9658, 0.6834], ["Sb", "2i", 0.438, 0.5196, 0.6952], ["O", "2i", 0.2706, 0.4639, 0.4863], ["O", "2i", 0.2763, 0.7523, 0.6277], ["O", "2i", 0.2853, 0.084, 0.4817], ["Br", "2i", 0.1394, 0.7795, 0.2293], ["Br", "2i", 0.2587, 0.3036, 0.1414]]}}, "values": {"formation_energy_eV_per_atom": -1.291, "energy_above_hull_meV_per_atom": 0, "band_gap_eV": 2.46, "gap_is_direct": false, "least_direct_gap_eV": 2.5, "density_g_per_cm3": 5.12, "volume_Å3_per_atom": 20.54, "magnetic_order": "antiferromagnetic", "kind_of_order_is_decided_in_this_method": true, "net_moment_μB_per_formula_unit": 0.0, "formation_energy_with_spin_orbit_eV_per_atom": -1.28, "band_gap_with_spin_orbit_eV": 2.43, "dimensions_of_bonding": 2, "is_polar": false, "nearest_neighbours_Å": {"Sb–O": 2.02, "Fe–O": 2.05, "Fe–Br": 2.57, "Sb–Br": 2.81}, "neighbours": {"Fe": "4 O (2 at 2.05, 1 at 2.08 and 1 at 2.37 Å) and 2 Br at 2.57 and 2.83 Å", "Sb1": "3 O (1 at 2.02 and 2 at 2.03 Å), 3 Br (1 at 3.10, 1 at 3.35 and 1 at 3.44 Å) and 1 Sb at 3.17 Å", "Sb2": "3 O (1 at 2.03, 1 at 2.04 and 1 at 2.14 Å), 2 Br at 2.81 and 3.24 Å and 1 Fe at 3.23 Å [2 more Br at 3.79 to 3.81 Å]", "O1": "2 Sb at 2.04 and 2.14 Å and 2 Fe at 2.08 and 2.37 Å", "O2 and O3": "2 Sb at 2.02 to 2.03 Å and 1 Fe at 2.05 Å", "Br1": "1 Fe at 2.57 Å and 3 Sb (1 at 3.24, 1 at 3.35 and 1 at 3.44 Å)", "Br2": "2 Sb at 2.81 and 3.10 Å and 1 Fe at 2.83 Å"}, "shortest_distances_of_other_pairs_Å": {"Fe–Fe": 3.4}, "lowest_mixture_of_other_formulas": [{"formula": "Fe7Sb10O18Br8", "space_group": "P-1", "share_of_atoms": 0.768, "formation_energy_eV_per_atom": -1.356, "structure_is_from": "the Materials Project"}, {"formula": "SbOBr", "space_group": "P2_1/c", "share_of_atoms": 0.161, "formation_energy_eV_per_atom": -1.151, "structure_is_from": "the Materials Project"}, {"formula": "SbBr3", "space_group": "Pnma", "share_of_atoms": 0.071, "formation_energy_eV_per_atom": -0.663, "structure_is_from": "the Materials Project"}], "energy_above_that_mixture_meV_per_atom": -17}, "notes_on_the_results": {"notes": ["DFT reaches this structure both by itself and after a learned potential has taken the relaxation's first steps. No distortion of lower symmetry was looked for, except any that an order of spins or orbitals brings, so the crystal may be unstable against one.", "Through its 4 O and 2 Br, Fe shares edges with 1 Fe and 5 Sb, and corners with 3 Sb. Through its 3 O and 3 Br, Sb1 shares edges with 2 Fe and 2 Sb, and corners with 2 Fe and 4 Sb (Sb–Br–Sb 83 to 152°). Through its 3 O and 2 Br, Sb2 shares edges with 3 Fe and 2 Sb, and corners with 1 Fe and 2 Sb (Sb–Br–Sb 83 to 152°).", "The strongest bonds, judged by their lengths, form layers, and the shortest contact between those is Br–Br at 3.74 Å.", "The formation energy is relative to Fe's fitted energy, rhombohedral Sb, O₂'s fitted energy and solid Br₂.", "Occupations of the d shells' natural orbitals, out of 1 for each spin, with U = 2.5 eV on Fe: Fe, majority 1.00 × 3, 0.99 × 2 and minority 0.98, 0.11, 0.09, 0.05, 0.03.", "The electrons with a U may settle in several states, and this is the lowest that a search found in this cell."]}, "run_times": {"relaxation_and_ground_state": ["The learned potential PET-OMat, first guess at the structure, which DFT may not use (16 atoms): 13 s on 4 vCPUs (AMD EPYC).", "Our DFT code, r²SCAN+U+rVV10 single point, 34 runs (spin-polarised): from 8 s (16 atoms, 32 k-points, light settings) to 69 s (16 atoms, 36 k-points) on 16 vCPUs, summing to 12 min.", "Our DFT code, r²SCAN+U+rVV10 single point (16 atoms, 32 k-points, light settings): 33 s on 4 vCPUs (Intel Xeon).", "Our DFT code, r²SCAN+U+rVV10 search for the lowest filling of the orbitals, 2 runs (16 atoms, 8 k-points, spin-polarised, light settings): 3.5 to 3.9 min each on 4 vCPUs (Intel Xeon).", "Our DFT code, r²SCAN+U+rVV10 search for the lowest filling of the orbitals (32 atoms, 6 k-points, spin-polarised, light settings): 50 s on 16 vCPUs (Intel Xeon).", "Our DFT code, r²SCAN+U+rVV10 relaxation, 9 runs (spin-polarised): from 16 s (16 atoms, 24 k-points, 2 steps) to 2.4 min (32 atoms, 72 k-points, 2 steps) on 16 vCPUs, summing to 7.1 min.", "Our DFT code, r²SCAN+U+rVV10 single point with band energies, 4 runs (32 atoms, spin-polarised): from 38 s (12 k-points, bands at 15 k-points) to 3.5 min (72 k-points, bands at 95 k-points) on 16 vCPUs, summing to 6.3 min.", "Our DFT code, r²SCAN+U+rVV10+SOC single point with band energies (32 atoms, 12 k-points, bands at 15 k-points): 1.7 min on 16 vCPUs (Intel Xeon).", "Together these used 8.1 vCPU-hours."]}}